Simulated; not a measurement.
{"formula": "Cu2HfTe3", "space_group": "C2/m", "property": "point defect", "of": {"defect": "Cu on Hf's site"}, "method": {"name": "HSE06 supercell at one k-point, with the atoms held where r²SCAN left them after a search in PBEsol, and corrected for its size", "program": "VASP 6.6.1, with our DFT code for the band gap and the permittivities, and pydefect 0.10.1 for the correction", "known_error": "This sort of defect wasn't checked systematically, but donors' levels deeper than 0.1 eV were 0.3 eV from measured ones on average, and anion vacancies' 0.5 eV."}, "notes": ["Charges from +1 to −3 were calculated, in a supercell of 48 atoms whose images lie 11.0 Å apart. There, at one mean-value k-point, away from Γ, VASP relaxed 18 defect structures with PBEsol, and then, with r²SCAN, the best at each charge that the defect held. A relaxation stops, often at its first step in the second functional, once it is predicted to gain under 4 meV more in the first or 8 meV in the second, and that gain is counted. One that runs out of steps may have up to 50 meV left. The size correction (after Kumagai and Oba) uses a static permittivity of 11 to 22 by axis, from our DFT code's perturbation theory with r²SCAN. That functional gives this crystal a direct gap of only 0.42 eV, so the permittivity is a rough one, from a coarse k-mesh that avoids the points of high symmetry.", "Where Cu has a partly filled d or f shell, its levels are less sure, since its structures and spins come from semilocal functionals, and a hybrid too can misplace such a shell.", "Each charge's spin was chosen at a k-point that splits degenerate levels, and in PBEsol unless another came close there, so a higher one may be the true one. Only the nearest neighbours are listed, so longer bonds may be left out.", "The remaining notes are on the crystal's structure and ground state.", "The ground state's two gaps alone don't show whether spin–orbit coupling has inverted the bands.", "r²SCAN puts Cu's and Ag's filled d levels too high, so such a compound's gap is typically 0.6 to 1.1 eV too narrow, and can close."], "caution": "Some of these results are doubtful; see the notes after them.", "values": {"host_band_gap_eV": 0.55}, "structure": {"cell": {"a": 20.421, "b": 4.079, "c": 7.314, "beta": 98.89}, "sites": [["Cu", "4i", 0.0487, 0, 0.1492], ["Cu", "4i", 0.2859, 0, 0.5752], ["Hf", "4i", 0.3535, 0, 0.9469], ["Te", "4i", 0.0807, 0, 0.8226], ["Te", "4i", 0.2496, 0, 0.2176], ["Te", "4i", 0.4152, 0, 0.6389]], "relaxed_in": "r²SCAN", "starting_structure": "a measured one from the Crystallography Open Database"}, "ground_state": {"method": "r²SCAN", "program": "our DFT code", "energy_above_hull_meV_per_atom": 0, "magnetic_order": "none"}, "notes_on_the_results": {"notes": ["VASP then ran HSE06 on five of the defect's structures and on the perfect cell, with the atoms held. Those are the states that were stable in r²SCAN or might become so, with any other spin that lay lowest in PBEsol but that neither of the two could hold, and the hybrid hasn't tested any other charge. The valence-band top is the perfect cell's highest level, moved by r²SCAN's step from its k-point to the true top, and the gap of 0.5 eV is HSE06's by our DFT code. These values leave out spin–orbit coupling, which narrows the ground state's gap by 0.10 eV.", "The study in r²SCAN has these doubts. A separate search, for the crystal's doping limits, found this defect lower, with a formation energy at the valence-band top of 1.25 eV at a charge of −2. So which charges are stable isn't settled, nor is any level or energy that this undercuts. The closed shell at a charge of −3 didn't come out stable, but may be, since in r²SCAN the size correction and the valence-band top's move to HSE06's come to over two thirds of its level's height. The hybrid ran only on its structures, so a level beside a charge of −1 and −2 isn't settled here either.", "A carrier is widely spread in the hybrid. In so small a cell its exchange with itself and the size correction then make its level too deep, so that isn't settled. In our tests such acceptors came out 0.15 to 0.35 eV deeper than measured.", "As the Fermi level rises through the gap, the defect's charge seems to go from 0 to −1, then −2. (0/−1) isn't settled, and came out 0.01 eV above the valence-band top and 0.53 eV below the conduction-band bottom. (−1/−2) isn't settled, and came out 0.20 eV above the valence-band top and 0.35 eV below the conduction-band bottom. No positive state was found to be stable in the gap.", "Counting from the valence-band top, the study from r²SCAN's energies, in the same gap, has (0/−1) not settled; (−1/−2) at 0.08 eV. Not all of that study's levels are settled.", "At a charge of −2, with one unpaired electron and 48% of the atoms' spin on two Te, it has 5 Te at 2.56 to 3.29 Å and 2 Cu at 2.58 to 2.68 Å, where Hf had 6 Te at 2.74 to 3.12 Å and 3 Cu at 2.85 to 3.01 Å (of which 1 Cu is now 3.68 Å away and 1 Te is now 3.71 Å away), and lies 0.7 Å off the site. At a charge of −1, with two unpaired electrons and 32% of the atoms' spin on two Te, it has 5 Te at 2.56 to 3.29 Å and 2 Cu at 2.58 to 2.69 Å, where Hf had 6 Te at 2.74 to 3.12 Å and 3 Cu at 2.85 to 3.01 Å (of which 1 Cu is now 3.66 Å away and 1 Te is now 3.69 Å away), and lies 0.7 Å off the site. At a charge of 0, with one unpaired electron, it has 4 Te at 2.55 to 3.29 Å and 2 Cu at 2.58 to 2.64 Å, where Hf had 6 Te at 2.74 to 3.12 Å and 3 Cu at 2.85 to 3.01 Å (of which 1 Cu is now 3.96 Å away and 2 Te are now 3.30 to 3.74 Å away), and lies 0.9 Å off the site.", "At a charge of 0 and −1 a carrier has a wide orbital, which in so small a cell gains up to 0.11 eV too much by exchange with itself, so it may be bound that much less."]}, "run_times": {"this_property": ["Our DFT code, r²SCAN single point (12 atoms, 36 k-points): 8 s on 4 vCPUs (AMD EPYC 9R45).", "Our DFT code, HSE06 single point with band energies, 3 runs (12 atoms, 64 k-points): from 3.5 min (bands at 3 k-points) to 6.2 min (bands at 10 k-points) on 16 vCPUs (AMD EPYC), summing to 15 min.", "Our DFT code, HSE06 single point (12 atoms, 64 k-points): 3.0 min on 16 vCPUs (AMD EPYC).", "Our DFT code, r²SCAN single point with band energies (12 atoms, 80 k-points, bands at 4 k-points): 13 s on 4 vCPUs (Intel Xeon 6975P-C).", "Our DFT code, r²SCAN DFPT permittivity and Born charges with their ground state (12 atoms, 36 k-points): 3.2 min on 16 vCPUs (AMD EPYC).", "Our DFT code, r²SCAN DFPT Γ-point phonons with their ground state (12 atoms, 36 k-points): 29 min on 16 vCPUs (Intel Xeon).", "pydefect, finite-size charge corrections, 22 runs: 2 to 3 s each on 4 vCPUs (AMD EPYC), summing to 51 s.", "Its runs, timed or not, include those on the perfect crystal, and the semilocal search for the defect's structures."]}}